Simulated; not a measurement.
{"material": "YSi on InAs(001)", "family": "semiconductors under one contact", "design": {"semiconductor": "InAs", "face": "(001)", "contact": "YSi"}, "name": "YSi on InAs(001)", "semiconductor": "InAs", "semiconductor_face": "(001)", "contact": "YSi", "contact_structure": "CrB type", "contact_space_group": "Cmcm", "spin": "none, so any magnetic order is left out", "terminating_element": null, "segregated_element": null, "method": "Periodic cells of alternating semiconductor and contact, each with two interfaces and its own orientation of the contact, which takes the strain. The learned potential PET-MAD chose each cell's endings and arrangement. Our DFT code then relaxed all but the semiconductor's middle in r²SCAN (PAW, 480 eV). A barrier joins r²SCAN's Fermi level to the bulk's HSE06 band edges through the electrostatic potential in that middle, with spin–orbit coupling in the valence edge. It and the interface energy are means of the cell's two interfaces. The interface energy is against the bulk semiconductor and the strained contact, whose strain energy is the learned potential's, at the chemical potentials given, which are in the middle of any range that is left free, and against the pure element for any added atoms. That with no reservoir has each cell at the potentials that favour it least, of those that the two crystals allow. A relaxation has settled once its forces are under 0.12 eV/Å and the next step promises under 0.03 eV, or once they are under 0.35 eV/Å and two steps have gained under 0.03 eV.", "check_against_measurements": {"summary": "The calculated electron barriers were compared with 84 published values, for cleanly laid metals and a few silicides on 16 semiconductors, and their difference between two semiconductors under one contact was 0.42 eV off (root mean square), or 0.38 eV without two partly finished cases. Diamond, SiC, GaN and ZnO were then set aside, as their barriers had been 0.6 to 1.2 eV off in separate checks of changing the contact, and on the other eleven it was 0.30 eV off, against 0.58 eV for predicting none, with barriers that were 0.16 eV too low on average, and nearly 0.4 eV on ZnS, ZnTe and CdTe. The difference between two contacts on one III–V crystal was worse than predicting none, and so was that between two nitrides or other such compounds on Si or Ge. On Ge, counting a later comparison, six of the seven contacts that were calculated under 0.35 eV measure 0.49 to 0.60. The ordered alloys, InAs, GaSb, AlSb, AlP, BP, BAs, BeTe, CdSe, the polar faces of CdS, compound contacts on any of these but Si and Ge, hole barriers, interface energies and the effect of changing the face are unchecked.", "properties": {"electron barrier": {"bar": "missed, with an error in a change of 0.42 eV, against a bar of 0.40 and 1.50 for predicting no change, once two partly finished cases are counted", "least_change_taken_as_resolved": "0.45 eV"}}, "failed": {"a barrier's change between two contacts on one III–V crystal": "an error in a change of 0.22 eV, against a bar of 0.40 and 0.17 for predicting no change", "a barrier's change between two nitrides or other such compounds on Si or Ge": "an error in a change of 0.36 eV, against a bar of 0.40 and 0.26 for predicting no change"}}, "notes": ["arsenic's chemical potential is against its layers as r²SCAN relaxed them, which lie much further apart than in grey arsenic", "every interface is clean and at 0 K; the search lets the outer 3 to 4 Å of each crystal mix, which for a reactive metal can take up most or all of the contact, as that may be only 11 Å thick", "the search is short and can miss the lowest arrangement, and the barriers have no image lowering or band bending", "the k-mesh is shifted to leave out the zone's centre, so states at a band's very edge aren't sampled; a negative barrier means that the Fermi level lies in the band, and its size is rough", "VASP supplied the band edges' small steps from the k-mesh to the true extrema, and the spin–orbit shift"], "caution": "Some of these results are doubtful; see the notes after them.", "electron_barrier_eV": -0.6, "hole_barrier_eV": 0.85, "hse06_band_gap_eV": 0.25, "interface_energy_J_per_m2": -0.5, "interface_energy_with_no_reservoir_J_per_m2": 0.57, "values_are": "means over the cells", "cells_without_a_result": 0, "barrier_standard_error_eV": 0.08, "barrier_standard_error_is": "from the 0.14 eV by which such a contact's cells usually scatter", "chemical_potentials_against_the_elements_eV": {"In": -0.39, "As": -0.39, "Y": -0.92, "Si": -0.92}, "cells": [{"contact_face": "(010)", "contact_strains_percent": [4.3, -6.8], "area_angstrom2": 111.9, "formula": "As50In42Si28Y43", "electron_barrier_eV": -0.57, "hole_barrier_eV": 0.82, "interface_energy_J_per_m2": -0.84, "rough_electron_barriers_at_the_semiconductors_upper_and_lower_faces_from_the_field_in_its_middle_eV": [-0.64, -0.5], "k_mesh": [4, 2, 1], "largest_force_eV_per_angstrom": 0.052, "relaxation_settled": true, "thickest_mixed_layer_angstrom": 2.5, "contact_atoms": 71, "contact_atoms_over_3.6_angstrom_from_the_semiconductors": 42, "structure_from_the_learned_potential": {"lattice_angstrom": [[-8.638, 0.0, 0.0], [-4.319, -12.957, 0.0], [-3.399, -5.316, 37.281]], "species": ["Si", "Si", "Si", "Si", "Si", "Si", "Si", "Y", "Y", "Y", "Y", "Y", "Y", "Y", "Y", "Y", "Y", "Y", "Y", "Y", "Y", "As", "As", "As", "As", "As", "As", "As", "In", "In", "In", "In", "In", "In", "As", "As", "As", "As", "As", "As", "In", "In", "In", "In", "In", "In", "As", "As", "As", "As", "As", "As", "In", "In", "In", "In", "In", "In", "As", "As", "As", "As", "As", "As", "In", "In", "In", "In", "In", "In", "As", "As", "As", "As", "As", "As", "In", "In", "In", "In", "In", "In", "As", "As", "As", "As", "As", "As", "In", "In", "In", "In", "In", "In", "As", "As", "As", "As", "As", "As", "In", "In", "In", "In", "In", "In", "Y", "As", "As", "As", "As", "As", "As", "As", "Y", "Y", "Y", "Y", "Y", "Y", "Y", "Y", "Y", "Y", "Y", "Y", "Y", "Y", "Si", "Si", "Si", "Si", "Si", "Si", "Si", "Si", "Si", "Si", "Si", "Si", "Si", "Si", "Y", "Y", "Y", "Y", "Y", "Y", "Y", "Y", "Y", "Y", "Y", "Y", "Y", "Y", "Si", "Si", "Si", "Si", "Si", "Si", "Si"], "cartesian_positions_angstrom": [[-8.638, -8.643, -14.305], [-2.474, -4.949, -14.301], [-6.168, -12.335, -14.304], [-4.947, -1.243, -14.284], [-8.014, -3.085, -14.281], [-5.557, -6.791, -14.251], [-11.725, -10.494, -14.25], [-2.161, -2.164, -13.748], [-8.94, -11.429, -13.674], [-8.34, -5.86, -13.672], [-2.787, -7.718, -13.615], [-5.857, -9.57, -13.614], [-5.233, -4.017, -13.617], [-7.729, -0.314, -13.618], [-8.646, -8.647, -11.321], [-5.567, -6.791, -11.207], [-11.724, -10.501, -11.203], [-2.437, -4.934, -11.213], [-6.213, -12.356, -11.212], [-8.047, -3.054, -11.158], [-4.918, -1.284, -11.16], [-2.166, -2.167, -11.011], [-8.98, -11.455, -10.86], [-8.316, -5.837, -10.858], [-5.257, -4.049, -10.687], [-7.718, -0.285, -10.692], [-2.746, -7.718, -10.664], [-5.92, -9.566, -10.649], [-4.321, -8.64, -8.49], [-8.663, -8.643, -8.36], [-3.785, -4.254, -8.318], [-0.542, -0.072, -8.314], [-7.856, -12.745, -8.348], [-9.43, -4.542, -8.34], [-8.654, -6.511, -6.81], [-8.643, -2.282, -6.991], [-4.375, -6.48, -6.953], [-4.313, -2.045, -6.99], [-8.618, -10.777, -6.809], [-4.261, -10.801, -6.954], [-6.478, -10.797, -5.344], [-6.478, -6.478, -5.344], [-10.797, -10.797, -5.344], [-2.16, -6.478, -5.344], [-2.16, -2.16, -5.344], [-6.478, -2.16, -5.344], [-6.478, -8.638, -3.818], [-6.478, -4.319, -3.818], [-10.797, -8.638, -3.818], [-2.16, -4.319, -3.818], [-2.16, 0.0, -3.818], [-6.478, 0.0, -3.818], [0.0, 0.0, -2.29], [-4.319, -8.638, -2.29], [-4.319, 0.0, -2.29], [-8.638, -8.638, -2.29], [-8.638, -4.319, -2.29], [-4.319, -4.319, -2.29], [-4.319, -10.797, -0.764], [-4.319, -6.478, -0.764], [-8.638, -10.797, -0.764], [-8.638, -6.478, -0.764], [-8.638, -2.16, -0.764], [-4.319, -2.16, -0.764], [-6.478, -2.16, 0.764], [-10.797, -10.797, 0.764], [-2.16, -2.16, 0.764], [-6.478, -10.797, 0.764], [-6.478, -6.478, 0.764], [-10.797, -6.478, 0.764], [-6.478, 0.0, 2.29], [-10.797, -8.638, 2.29], [-2.16, 0.0, 2.29], [-6.478, -8.638, 2.29], [-6.478, -4.319, 2.29], [-2.16, -4.319, 2.29], [-4.319, -4.319, 3.818], [-4.319, 0.0, 3.818], [-8.638, -4.319, 3.818], [0.0, 0.0, 3.818], [-4.319, -8.638, 3.818], [-8.638, -8.638, 3.818], [-4.319, -2.16, 5.344], [-8.638, -10.797, 5.344], [-8.638, -2.16, 5.344], [-4.319, -10.797, 5.344], [-4.319, -6.478, 5.344], [-8.638, -6.478, 5.344], [-2.191, -6.361, 6.847], [-2.157, -2.264, 6.854], [-6.456, -6.482, 6.861], [-6.498, -2.234, 6.824], [-10.768, -10.751, 6.854], [-6.477, -10.756, 6.841], [-10.684, -8.528, 8.329], [-6.577, -4.351, 8.402], [-6.493, -0.03, 8.334], [-2.26, -4.32, 8.558], [-2.165, -0.075, 8.505], [-6.34, -8.606, 8.588], [-4.507, -3.69, 9.91], [-4.494, -0.741, 9.89], [-3.925, -9.34, 9.962], [-8.697, -3.998, 10.044], [-12.775, -12.614, 10.022], [-8.76, -8.448, 10.127], [-6.827, -10.843, 10.274], [-8.837, -12.113, 12.222], [-5.239, -4.732, 12.412], [-2.849, -8.353, 12.418], [-8.362, -6.547, 12.463], [-7.632, -0.987, 12.538], [-2.132, -2.847, 12.67], [-5.967, -10.249, 12.832], [-11.825, -11.132, 12.868], [-4.866, -1.965, 12.913], [-5.613, -7.476, 12.911], [-2.469, -5.601, 12.918], [-8.008, -3.756, 12.985], [-1.78, -0.143, 13.058], [-8.727, -9.323, 13.047], [-8.943, -12.112, 15.321], [-11.457, -8.408, 15.356], [-5.236, -4.698, 15.361], [-8.349, -6.555, 15.373], [-7.708, -0.996, 15.399], [-2.155, -2.854, 15.46], [-5.879, -10.255, 15.522], [-11.72, -11.181, 16.002], [-2.474, -5.637, 16.008], [-5.574, -7.46, 16.008], [-4.937, -1.919, 16.016], [-8.012, -3.783, 16.038], [-8.671, -9.328, 16.042], [-1.856, -0.079, 16.058], [-10.196, -10.258, 17.645], [-4.621, -12.11, 17.664], [-3.406, -1.001, 17.659], [-9.568, -4.712, 17.646], [-6.473, -2.852, 17.644], [-4.021, -6.552, 17.623], [-7.113, -8.395, 17.653], [-6.17, -0.076, 18.362], [-9.254, -1.931, 18.388], [-3.711, -3.783, 18.38], [-9.887, -7.482, 18.37], [-6.795, -5.626, 18.361], [-4.322, -9.326, 18.376], [-7.425, -11.185, 18.391], [-10.188, -10.257, 20.654], [-4.639, -12.113, 20.657], [-3.402, -1.001, 20.666], [-9.574, -4.707, 20.657], [-6.482, -2.85, 20.649], [-4.012, -6.548, 20.636], [-7.113, -8.41, 20.646], [-6.169, -0.075, 21.377], [-9.271, -1.929, 21.381], [-3.701, -3.771, 21.386], [-9.882, -7.48, 21.382], [-6.8, -5.624, 21.361], [-4.321, -9.334, 21.363], [-7.421, -11.186, 21.39]]}, "structure_relaxed_in_r2scan": {"lattice_angstrom": [[-8.638, 0.0, 0.0], [-4.319, -12.957, 0.0], [-3.383, -5.323, 37.23]], "species": ["Si", "Si", "Si", "Si", "Si", "Si", "Si", "Y", "Y", "Y", "Y", "Y", "Y", "Y", "Y", "Y", "Y", "Y", "Y", "Y", "Y", "As", "As", "As", "As", "As", "As", "As", "In", "In", "In", "In", "In", "In", "As", "As", "As", "As", "As", "As", "In", "In", "In", "In", "In", "In", "As", "As", "As", "As", "As", "As", "In", "In", "In", "In", "In", "In", "As", "As", "As", "As", "As", "As", "In", "In", "In", "In", "In", "In", "As", "As", "As", "As", "As", "As", "In", "In", "In", "In", "In", "In", "As", "As", "As", "As", "As", "As", "In", "In", "In", "In", "In", "In", "As", "As", "As", "As", "As", "As", "In", "In", "In", "In", "In", "In", "Y", "As", "As", "As", "As", "As", "As", "As", "Y", "Y", "Y", "Y", "Y", "Y", "Y", "Y", "Y", "Y", "Y", "Y", "Y", "Y", "Si", "Si", "Si", "Si", "Si", "Si", "Si", "Si", "Si", "Si", "Si", "Si", "Si", "Si", "Y", "Y", "Y", "Y", "Y", "Y", "Y", "Y", "Y", "Y", "Y", "Y", "Y", "Y", "Si", "Si", "Si", "Si", "Si", "Si", "Si"], "cartesian_positions_angstrom": [[-8.64, -8.643, -14.28], [-2.482, -4.946, -14.258], [-6.165, -12.339, -14.261], [-4.944, -1.248, -14.247], [-8.022, -3.082, -14.246], [-5.56, -6.79, -14.232], [-11.725, -10.496, -14.226], [-2.162, -2.164, -13.703], [-8.936, -11.43, -13.661], [-8.348, -5.856, -13.665], [-2.812, -7.725, -13.59], [-5.834, -9.561, -13.593], [-5.242, -4.014, -13.582], [-7.724, -0.316, -13.584], [-8.643, -8.646, -11.292], [-5.566, -6.797, -11.188], [-11.72, -10.49, -11.185], [-2.422, -4.927, -11.178], [-6.226, -12.359, -11.182], [-8.058, -3.04, -11.125], [-4.911, -1.29, -11.118], [-2.166, -2.165, -10.934], [-8.998, -11.44, -10.881], [-8.289, -5.85, -10.886], [-5.275, -4.056, -10.655], [-7.694, -0.276, -10.659], [-2.703, -7.698, -10.634], [-5.947, -9.589, -10.633], [-4.324, -8.64, -8.528], [-8.643, -8.639, -8.342], [-3.802, -4.242, -8.327], [-0.524, -0.082, -8.329], [-7.836, -12.755, -8.379], [-9.445, -4.524, -8.378], [-8.656, -6.479, -6.798], [-8.641, -2.292, -6.963], [-4.382, -6.484, -6.94], [-4.317, -2.03, -6.963], [-8.619, -10.799, -6.797], [-4.256, -10.797, -6.942], [-6.478, -10.797, -5.344], [-6.478, -6.478, -5.344], [-10.797, -10.797, -5.344], [-2.16, -6.478, -5.344], [-2.16, -2.16, -5.344], [-6.478, -2.16, -5.344], [-6.478, -8.638, -3.818], [-6.478, -4.319, -3.818], [-10.797, -8.638, -3.818], [-2.16, -4.319, -3.818], [-2.16, 0.0, -3.818], [-6.478, 0.0, -3.818], [0.0, 0.0, -2.29], [-4.319, -8.638, -2.29], [-4.319, 0.0, -2.29], [-8.638, -8.638, -2.29], [-8.638, -4.319, -2.29], [-4.319, -4.319, -2.29], [-4.319, -10.797, -0.764], [-4.319, -6.478, -0.764], [-8.638, -10.797, -0.764], [-8.638, -6.478, -0.764], [-8.638, -2.16, -0.764], [-4.319, -2.16, -0.764], [-6.478, -2.16, 0.764], [-10.797, -10.797, 0.764], [-2.16, -2.16, 0.764], [-6.478, -10.797, 0.764], [-6.478, -6.478, 0.764], [-10.797, -6.478, 0.764], [-6.478, 0.0, 2.29], [-10.797, -8.638, 2.29], [-2.16, 0.0, 2.29], [-6.478, -8.638, 2.29], [-6.478, -4.319, 2.29], [-2.16, -4.319, 2.29], [-4.319, -4.319, 3.818], [-4.319, 0.0, 3.818], [-8.638, -4.319, 3.818], [0.0, 0.0, 3.818], [-4.319, -8.638, 3.818], [-8.638, -8.638, 3.818], [-4.319, -2.16, 5.344], [-8.638, -10.797, 5.344], [-8.638, -2.16, 5.344], [-4.319, -10.797, 5.344], [-4.319, -6.478, 5.344], [-8.638, -6.478, 5.344], [-2.189, -6.348, 6.869], [-2.159, -2.238, 6.879], [-6.455, -6.482, 6.874], [-6.496, -2.206, 6.858], [-10.774, -10.765, 6.897], [-6.49, -10.736, 6.852], [-10.736, -8.522, 8.341], [-6.525, -4.346, 8.384], [-6.587, -0.024, 8.393], [-2.222, -4.301, 8.562], [-2.255, -0.019, 8.402], [-6.355, -8.6, 8.533], [-4.468, -3.664, 9.949], [-4.513, -0.71, 9.884], [-3.946, -9.418, 9.994], [-8.625, -3.954, 10.035], [-12.912, -12.757, 10.125], [-8.764, -8.514, 10.087], [-6.761, -10.868, 10.312], [-8.757, -12.128, 12.204], [-5.2, -4.738, 12.409], [-2.809, -8.362, 12.469], [-8.319, -6.551, 12.448], [-7.508, -1.0, 12.679], [-2.063, -2.862, 12.669], [-5.924, -10.252, 12.856], [-11.8, -11.139, 12.826], [-4.795, -1.982, 12.896], [-5.593, -7.464, 12.924], [-2.436, -5.626, 12.947], [-7.97, -3.774, 12.983], [-1.704, -0.16, 13.05], [-8.706, -9.314, 13.027], [-8.934, -12.126, 15.301], [-11.43, -8.418, 15.366], [-5.214, -4.712, 15.366], [-8.322, -6.568, 15.38], [-7.68, -1.015, 15.459], [-2.135, -2.867, 15.468], [-5.856, -10.258, 15.539], [-11.709, -11.19, 16.011], [-2.45, -5.65, 16.016], [-5.556, -7.466, 16.015], [-4.905, -1.934, 16.017], [-7.991, -3.806, 16.053], [-8.646, -9.343, 16.037], [-1.841, -0.084, 16.069], [-10.177, -10.264, 17.648], [-4.607, -12.112, 17.686], [-3.39, -1.011, 17.673], [-9.551, -4.725, 17.672], [-6.447, -2.864, 17.66], [-4.002, -6.559, 17.644], [-7.1, -8.403, 17.667], [-6.147, -0.079, 18.339], [-9.234, -1.942, 18.367], [-3.692, -3.789, 18.356], [-9.869, -7.494, 18.352], [-6.773, -5.636, 18.349], [-4.305, -9.329, 18.364], [-7.415, -11.19, 18.369], [-10.171, -10.263, 20.652], [-4.627, -12.117, 20.667], [-3.384, -1.007, 20.664], [-9.558, -4.716, 20.665], [-6.463, -2.86, 20.659], [-3.997, -6.554, 20.647], [-7.1, -8.416, 20.658], [-6.155, -0.081, 21.344], [-9.255, -1.939, 21.353], [-3.685, -3.781, 21.358], [-9.866, -7.489, 21.354], [-6.78, -5.634, 21.338], [-4.313, -9.338, 21.34], [-7.407, -11.192, 21.359]]}}, {"contact_face": "(110)", "contact_strains_percent": [1.7, 0.6], "area_angstrom2": 111.9, "formula": "As48In42Si30Y44", "electron_barrier_eV": -0.75, "hole_barrier_eV": 1.0, "interface_energy_J_per_m2": -0.34, "depth_of_the_deepest_atom_whose_bonding_differs_from_the_bulks_angstrom": 4.6, "k_mesh": [4, 2, 1], "largest_force_eV_per_angstrom": 0.075, "relaxation_settled": true, "thickest_mixed_layer_angstrom": 2.8, "contact_atoms": 74, "contact_atoms_over_3.6_angstrom_from_the_semiconductors": 50, "structure_from_the_learned_potential": {"lattice_angstrom": [[4.319, 8.638, 0.0], [-8.638, 8.638, 0.0], [-4.902, 1.668, 37.742]], "species": ["Si", "Si", "Si", "Si", "Si", "Si", "Si", "Si", "Si", "Si", "Y", "Y", "Y", "Y", "Y", "Y", "Y", "Y", "Y", "Y", "As", "As", "As", "As", "As", "As", "In", "In", "Y", "In", "In", "In", "In", "Y", "As", "As", "As", "As", "As", "As", "In", "In", "In", "In", "In", "In", "As", "As", "As", "As", "As", "As", "In", "In", "In", "In", "In", "In", "As", "As", "As", "As", "As", "As", "In", "In", "In", "In", "In", "In", "As", "As", "As", "As", "As", "As", "In", "In", "In", "In", "In", "In", "As", "As", "As", "As", "As", "As", "In", "In", "In", "In", "In", "In", "As", "As", "As", "As", "As", "As", "In", "In", "In", "In", "In", "In", "Y", "Y", "As", "As", "As", "As", "As", "As", "Y", "Y", "Y", "Y", "Y", "Y", "Y", "Y", "Y", "Y", "Si", "Si", "Si", "Si", "Si", "Si", "Si", "Si", "Si", "Si", "Y", "Y", "Y", "Y", "Y", "Y", "Y", "Y", "Y", "Y", "Si", "Si", "Si", "Si", "Si", "Si", "Si", "Si", "Si", "Si", "Y", "Y", "Y", "Y", "Y", "Y", "Y", "Y", "Y", "Y"], "cartesian_positions_angstrom": [[0.474, 8.668, -14.404], [-0.392, 1.806, -14.389], [-5.524, 12.138, -14.387], [-2.995, 6.887, -14.337], [-2.077, 13.879, -14.304], [-1.916, 9.089, -13.754], [1.562, 10.871, -13.723], [0.737, 3.967, -13.712], [-5.342, 7.402, -13.695], [-4.469, 14.334, -13.711], [-6.661, 9.951, -12.76], [2.861, 8.208, -12.768], [-3.142, 11.635, -12.698], [-0.552, 6.458, -12.711], [-4.11, 4.718, -12.418], [-0.085, 9.754, -11.573], [-3.525, 8.191, -11.481], [-6.045, 13.271, -11.48], [-0.928, 3.061, -11.453], [-2.798, 15.351, -11.483], [-4.873, 10.576, -10.793], [0.131, 0.504, -10.652], [1.258, 7.233, -10.663], [-2.244, 5.744, -10.555], [-2.32, 12.944, -10.254], [1.188, 11.366, -9.818], [-1.25, 7.994, -9.137], [0.97, 4.385, -8.895], [2.219, 8.928, -8.615], [-4.487, 8.772, -8.489], [-4.639, 12.984, -8.46], [-0.753, 12.564, -8.245], [-7.36, 8.718, -8.235], [-1.983, 4.501, -7.951], [-0.057, 2.252, -7.057], [0.023, 6.468, -7.151], [0.005, 10.427, -6.861], [-4.29, 6.308, -7.036], [-4.291, 10.868, -6.864], [-4.362, 15.263, -7.012], [-6.478, 6.478, -5.344], [-6.478, 10.797, -5.344], [2.16, 6.478, -5.344], [-2.16, 2.16, -5.344], [-2.16, 6.478, -5.344], [-2.16, 10.797, -5.344], [-6.478, 8.638, -3.818], [-6.478, 12.957, -3.818], [2.16, 8.638, -3.818], [-2.16, 4.319, -3.818], [-2.16, 8.638, -3.818], [-2.16, 12.957, -3.818], [0.0, 12.957, -2.29], [-4.319, 8.638, -2.29], [-4.319, 12.957, -2.29], [-4.319, 17.276, -2.29], [0.0, 4.319, -2.29], [0.0, 8.638, -2.29], [-4.319, 6.478, -0.764], [-4.319, 10.797, -0.764], [-4.319, 15.116, -0.764], [0.0, 2.16, -0.764], [0.0, 6.478, -0.764], [0.0, 10.797, -0.764], [-2.16, 2.16, 0.764], [-2.16, 6.478, 0.764], [-2.16, 10.797, 0.764], [-2.16, 15.116, 0.764], [-6.478, 10.797, 0.764], [2.16, 6.478, 0.764], [-2.16, 4.319, 2.29], [-2.16, 8.638, 2.29], [-2.16, 12.957, 2.29], [-6.478, 8.638, 2.29], [-6.478, 12.957, 2.29], [2.16, 8.638, 2.29], [-4.319, 17.276, 3.818], [0.0, 4.319, 3.818], [0.0, 8.638, 3.818], [0.0, 12.957, 3.818], [-4.319, 8.638, 3.818], [-4.319, 12.957, 3.818], [0.0, 2.16, 5.344], [0.0, 6.478, 5.344], [0.0, 10.797, 5.344], [-4.319, 6.478, 5.344], [-4.319, 10.797, 5.344], [-4.319, 15.116, 5.344], [-2.162, 15.032, 6.816], [-6.486, 10.848, 6.795], [2.117, 6.542, 6.86], [2.15, 10.763, 6.917], [-2.113, 6.509, 6.836], [-2.151, 10.708, 6.858], [-1.968, 8.624, 8.446], [-2.117, 4.367, 8.399], [-6.576, 8.613, 8.353], [1.966, 8.631, 8.514], [2.124, 4.353, 8.478], [-2.145, 12.879, 8.535], [-4.221, 7.91, 9.545], [-4.348, 13.998, 9.749], [-4.195, 5.152, 9.776], [4.087, 8.242, 9.996], [-0.111, 4.554, 10.092], [-0.002, 8.917, 10.409], [-6.227, 10.604, 10.312], [-2.232, 11.659, 11.19], [-0.144, 2.134, 11.425], [-3.928, 9.359, 11.751], [-5.004, 12.437, 11.895], [-0.345, 6.393, 12.181], [-4.127, 4.472, 12.327], [3.054, 8.157, 12.518], [1.762, 10.716, 13.053], [-4.979, 7.185, 13.181], [1.038, 4.007, 13.203], [-1.584, 8.855, 13.257], [-4.173, 14.526, 13.299], [-4.515, 10.758, 14.286], [-2.083, 5.473, 14.314], [-8.009, 9.106, 14.38], [1.385, 7.267, 14.469], [-1.236, 12.41, 14.579], [-0.736, 2.922, 15.385], [0.179, 9.801, 15.441], [-3.275, 7.97, 15.453], [-5.859, 13.355, 15.478], [-2.392, 15.059, 15.488], [-5.62, 8.574, 16.012], [-2.239, 10.175, 16.069], [-3.088, 3.343, 16.081], [0.335, 5.076, 16.079], [-4.787, 15.535, 16.128], [2.571, 9.376, 17.186], [-4.354, 5.874, 17.203], [-6.922, 11.1, 17.13], [-0.902, 7.602, 17.186], [-3.499, 12.817, 17.197], [-0.436, 10.988, 18.302], [-7.304, 7.565, 18.32], [-1.285, 4.077, 18.313], [-3.877, 9.252, 18.317], [2.167, 5.821, 18.316], [-1.693, 13.529, 19.444], [0.05, 1.451, 19.416], [-2.544, 6.617, 19.431], [-5.15, 11.801, 19.427], [0.906, 8.355, 19.425], [-4.081, 13.998, 20.037], [1.967, 10.54, 20.015], [-4.942, 7.072, 20.033], [1.113, 3.635, 20.021], [-1.479, 8.81, 20.02], [3.286, 7.892, 21.143], [-3.609, 4.436, 21.138], [-6.224, 9.604, 21.138], [-0.137, 6.172, 21.146], [-2.761, 11.348, 21.137], [0.321, 9.536, 22.264], [-2.292, 14.714, 22.298], [-0.548, 2.61, 22.248], [-3.131, 7.8, 22.246], [-5.738, 12.995, 22.308]]}, "structure_relaxed_in_r2scan": {"lattice_angstrom": [[4.319, 8.638, 0.0], [-8.638, 8.638, 0.0], [-4.889, 1.628, 37.714]], "species": ["Si", "Si", "Si", "Si", "Si", "Si", "Si", "Si", "Si", "Si", "Y", "Y", "Y", "Y", "Y", "Y", "Y", "Y", "Y", "Y", "As", "As", "As", "As", "As", "As", "In", "In", "Y", "In", "In", "In", "In", "Y", "As", "As", "As", "As", "As", "As", "In", "In", "In", "In", "In", "In", "As", "As", "As", "As", "As", "As", "In", "In", "In", "In", "In", "In", "As", "As", "As", "As", "As", "As", "In", "In", "In", "In", "In", "In", "As", "As", "As", "As", "As", "As", "In", "In", "In", "In", "In", "In", "As", "As", "As", "As", "As", "As", "In", "In", "In", "In", "In", "In", "As", "As", "As", "As", "As", "As", "In", "In", "In", "In", "In", "In", "Y", "Y", "As", "As", "As", "As", "As", "As", "Y", "Y", "Y", "Y", "Y", "Y", "Y", "Y", "Y", "Y", "Si", "Si", "Si", "Si", "Si", "Si", "Si", "Si", "Si", "Si", "Y", "Y", "Y", "Y", "Y", "Y", "Y", "Y", "Y", "Y", "Si", "Si", "Si", "Si", "Si", "Si", "Si", "Si", "Si", "Si", "Y", "Y", "Y", "Y", "Y", "Y", "Y", "Y", "Y", "Y"], "cartesian_positions_angstrom": [[0.464, 8.703, -14.386], [-0.4, 1.829, -14.384], [-5.546, 12.186, -14.395], [-3.006, 6.954, -14.322], [-2.086, 13.926, -14.318], [-1.933, 9.153, -13.749], [1.551, 10.911, -13.721], [0.71, 4.022, -13.73], [-5.364, 7.464, -13.703], [-4.486, 14.384, -13.728], [-6.662, 10.001, -12.742], [2.857, 8.249, -12.754], [-3.166, 11.706, -12.717], [-0.581, 6.5, -12.701], [-4.075, 4.795, -12.462], [-0.115, 9.882, -11.575], [-3.569, 8.258, -11.499], [-6.099, 13.315, -11.525], [-0.943, 3.06, -11.499], [-2.798, 15.323, -11.486], [-4.892, 10.692, -10.739], [0.159, 0.521, -10.629], [1.242, 7.27, -10.662], [-2.235, 5.8, -10.506], [-1.976, 12.892, -10.442], [1.263, 11.382, -9.768], [-1.241, 8.104, -9.176], [0.975, 4.477, -8.902], [2.225, 8.913, -8.632], [-4.431, 8.629, -8.518], [-4.634, 12.846, -8.62], [-0.718, 12.539, -8.223], [-7.325, 8.722, -8.2], [-1.938, 4.508, -7.929], [-0.03, 2.268, -7.022], [0.007, 6.534, -7.101], [-0.019, 10.393, -6.827], [-4.306, 6.253, -6.97], [-4.295, 10.797, -6.88], [-4.322, 15.186, -7.031], [-6.478, 6.478, -5.344], [-6.478, 10.797, -5.344], [2.16, 6.478, -5.344], [-2.16, 2.16, -5.344], [-2.16, 6.478, -5.344], [-2.16, 10.797, -5.344], [-6.478, 8.638, -3.818], [-6.478, 12.957, -3.818], [2.16, 8.638, -3.818], [-2.16, 4.319, -3.818], [-2.16, 8.638, -3.818], [-2.16, 12.957, -3.818], [0.0, 12.957, -2.29], [-4.319, 8.638, -2.29], [-4.319, 12.957, -2.29], [-4.319, 17.276, -2.29], [0.0, 4.319, -2.29], [0.0, 8.638, -2.29], [-4.319, 6.478, -0.764], [-4.319, 10.797, -0.764], [-4.319, 15.116, -0.764], [0.0, 2.16, -0.764], [0.0, 6.478, -0.764], [0.0, 10.797, -0.764], [-2.16, 2.16, 0.764], [-2.16, 6.478, 0.764], [-2.16, 10.797, 0.764], [-2.16, 15.116, 0.764], [-6.478, 10.797, 0.764], [2.16, 6.478, 0.764], [-2.16, 4.319, 2.29], [-2.16, 8.638, 2.29], [-2.16, 12.957, 2.29], [-6.478, 8.638, 2.29], [-6.478, 12.957, 2.29], [2.16, 8.638, 2.29], [-4.319, 17.276, 3.818], [0.0, 4.319, 3.818], [0.0, 8.638, 3.818], [0.0, 12.957, 3.818], [-4.319, 8.638, 3.818], [-4.319, 12.957, 3.818], [0.0, 2.16, 5.344], [0.0, 6.478, 5.344], [0.0, 10.797, 5.344], [-4.319, 6.478, 5.344], [-4.319, 10.797, 5.344], [-4.319, 15.116, 5.344], [-2.166, 15.032, 6.855], [-6.483, 10.826, 6.831], [2.117, 6.528, 6.894], [2.158, 10.725, 6.941], [-2.114, 6.48, 6.847], [-2.156, 10.712, 6.874], [-1.932, 8.6, 8.403], [-2.081, 4.336, 8.392], [-6.558, 8.618, 8.371], [2.003, 8.607, 8.55], [2.11, 4.324, 8.453], [-2.152, 12.869, 8.517], [-4.197, 7.891, 9.514], [-4.366, 13.964, 9.734], [-4.192, 5.129, 9.736], [4.151, 8.182, 10.072], [-0.077, 4.586, 10.104], [0.01, 8.858, 10.45], [-6.222, 10.524, 10.467], [-2.201, 11.546, 11.147], [-0.181, 2.196, 11.418], [-3.87, 9.298, 11.728], [-4.923, 12.45, 11.898], [-0.366, 6.417, 12.174], [-4.192, 4.51, 12.296], [2.95, 8.204, 12.474], [1.802, 10.793, 13.12], [-5.028, 7.235, 13.202], [1.025, 4.048, 13.219], [-1.564, 8.893, 13.299], [-4.233, 14.604, 13.3], [-4.509, 10.754, 14.258], [-2.092, 5.515, 14.33], [-8.002, 9.122, 14.329], [1.372, 7.291, 14.509], [-1.226, 12.396, 14.573], [-0.721, 2.939, 15.385], [0.176, 9.818, 15.469], [-3.29, 7.998, 15.458], [-5.844, 13.349, 15.458], [-2.4, 15.056, 15.471], [-5.629, 8.584, 16.021], [-2.248, 10.205, 16.079], [-3.094, 3.377, 16.073], [0.334, 5.104, 16.076], [-4.789, 15.556, 16.112], [2.574, 9.398, 17.183], [-4.36, 5.896, 17.194], [-6.925, 11.118, 17.117], [-0.913, 7.614, 17.189], [-3.504, 12.835, 17.189], [-0.428, 10.993, 18.298], [-7.306, 7.575, 18.308], [-1.278, 4.088, 18.299], [-3.883, 9.254, 18.316], [2.171, 5.828, 18.301], [-1.696, 13.535, 19.419], [0.051, 1.459, 19.399], [-2.548, 6.621, 19.419], [-5.153, 11.808, 19.41], [0.912, 8.355, 19.406], [-4.085, 14.016, 20.022], [1.969, 10.558, 20.007], [-4.95, 7.086, 20.029], [1.109, 3.652, 20.015], [-1.485, 8.824, 20.017], [3.288, 7.912, 21.121], [-3.622, 4.448, 21.115], [-6.23, 9.618, 21.127], [-0.141, 6.188, 21.124], [-2.765, 11.365, 21.119], [0.327, 9.541, 22.237], [-2.292, 14.715, 22.267], [-0.552, 2.616, 22.228], [-3.138, 7.809, 22.229], [-5.726, 13.004, 22.275]]}}, {"contact_face": "(021)", "contact_strains_percent": [0.7, -0.8], "area_angstrom2": 111.9, "formula": "As55In48Si32Y43", "electron_barrier_eV": -0.49, "hole_barrier_eV": 0.74, "interface_energy_J_per_m2": -0.32, "rough_electron_barriers_at_the_semiconductors_upper_and_lower_faces_from_the_field_in_its_middle_eV": [-0.61, -0.37], "k_mesh": [4, 2, 1], "largest_force_eV_per_angstrom": 0.073, "relaxation_settled": true, "thickest_mixed_layer_angstrom": 2.5, "contact_atoms": 75, "contact_atoms_over_3.6_angstrom_from_the_semiconductors": 50, "structure_from_the_learned_potential": {"lattice_angstrom": [[8.638, 0.0, 0.0], [0.0, 12.957, 0.0], [0.014, 3.353, 41.02]], "species": ["Y", "Y", "Y", "Y", "Y", "Y", "Y", "Y", "Si", "Si", "Si", "Si", "Si", "Si", "Si", "Si", "Y", "Y", "Y", "Y", "Y", "Y", "Y", "Y", "As", "As", "As", "As", "As", "As", "In", "Y", "In", "Y", "In", "In", "In", "In", "As", "As", "As", "As", "As", "As", "In", "In", "In", "In", "In", "In", "As", "As", "As", "As", "As", "As", "In", "In", "In", "In", "In", "In", "As", "As", "As", "As", "As", "As", "In", "In", "In", "In", "In", "In", "As", "As", "As", "As", "As", "As", "In", "In", "In", "In", "In", "In", "As", "As", "As", "As", "As", "As", "In", "In", "In", "In", "In", "In", "As", "As", "As", "As", "As", "As", "In", "In", "In", "In", "In", "In", "As", "As", "As", "As", "As", "As", "In", "In", "In", "In", "In", "Y", "In", "As", "As", "As", "As", "As", "As", "As", "Y", "Y", "Y", "Y", "Y", "Y", "Y", "Y", "Si", "Si", "Si", "Si", "Si", "Si", "Si", "Si", "Y", "Y", "Y", "Y", "Y", "Y", "Y", "Y", "Si", "Si", "Si", "Si", "Si", "Si", "Si", "Si", "Y", "Y", "Y", "Y", "Y", "Y", "Y", "Y", "Si", "Si", "Si", "Si", "Si", "Si", "Si", "Si"], "cartesian_positions_angstrom": [[8.649, 11.673, -18.233], [4.319, 11.678, -18.229], [6.49, 5.23, -18.123], [2.162, 5.231, -18.116], [8.647, 8.134, -17.997], [4.319, 8.137, -17.985], [2.159, 1.721, -17.965], [6.49, 1.73, -17.964], [6.491, 9.817, -16.886], [2.154, 9.796, -16.861], [8.661, 3.385, -16.843], [4.308, 3.378, -16.819], [6.508, 12.243, -16.366], [2.142, 12.246, -16.363], [8.663, 5.709, -16.114], [4.306, 5.703, -16.074], [4.308, 0.918, -15.094], [8.642, 0.958, -14.998], [4.296, 10.532, -14.967], [6.506, 7.438, -15.008], [8.663, 10.465, -14.901], [2.164, 7.452, -14.858], [6.522, 3.867, -14.826], [2.138, 3.941, -14.703], [6.493, 12.239, -13.952], [2.129, 12.251, -13.914], [4.392, 8.445, -13.284], [8.551, 8.26, -13.198], [4.264, 2.761, -12.966], [8.529, 3.059, -12.901], [4.713, 5.66, -13.049], [6.424, 9.998, -11.938], [2.351, 6.602, -11.616], [7.775, 5.959, -11.613], [2.078, 2.436, -11.333], [3.677, 11.254, -11.438], [0.691, 10.723, -11.313], [6.404, 2.107, -11.285], [6.434, 12.658, -10.167], [2.307, 8.765, -10.042], [2.144, 0.135, -10.022], [6.312, 4.316, -9.873], [6.673, 8.109, -9.939], [1.93, 4.578, -9.834], [4.509, 8.633, -8.467], [8.518, -0.04, -8.478], [4.383, 0.06, -8.432], [0.125, 8.589, -8.414], [4.175, 4.412, -8.332], [8.425, 4.284, -8.257], [4.303, 2.196, -6.894], [4.307, 6.551, -6.845], [4.339, 10.817, -6.939], [-0.01, 2.078, -6.882], [0.012, 6.472, -6.824], [0.014, 10.777, -6.921], [6.478, 10.797, -5.344], [6.478, 2.16, -5.344], [6.478, 6.478, -5.344], [2.16, 10.797, -5.344], [2.16, 2.16, -5.344], [2.16, 6.478, -5.344], [6.478, 0.0, -3.818], [6.478, 4.319, -3.818], [6.478, 8.638, -3.818], [2.16, 0.0, -3.818], [2.16, 4.319, -3.818], [2.16, 8.638, -3.818], [0.0, 8.638, -2.29], [0.0, 0.0, -2.29], [0.0, 4.319, -2.29], [4.319, 8.638, -2.29], [4.319, 0.0, -2.29], [4.319, 4.319, -2.29], [0.0, 10.797, -0.764], [0.0, 2.16, -0.764], [0.0, 6.478, -0.764], [4.319, 10.797, -0.764], [4.319, 2.16, -0.764], [4.319, 6.478, -0.764], [2.16, 6.478, 0.764], [2.16, 10.797, 0.764], [2.16, 2.16, 0.764], [6.478, 6.478, 0.764], [6.478, 10.797, 0.764], [6.478, 2.16, 0.764], [2.16, 8.638, 2.29], [2.16, 0.0, 2.29], [2.16, 4.319, 2.29], [6.478, 8.638, 2.29], [6.478, 0.0, 2.29], [6.478, 4.319, 2.29], [4.319, 4.319, 3.818], [4.319, 8.638, 3.818], [4.319, 0.0, 3.818], [0.0, 4.319, 3.818], [0.0, 8.638, 3.818], [0.0, 0.0, 3.818], [4.319, 6.478, 5.344], [4.319, 10.797, 5.344], [4.319, 2.16, 5.344], [0.0, 6.478, 5.344], [0.0, 10.797, 5.344], [0.0, 2.16, 5.344], [6.469, 2.201, 6.948], [6.491, 6.492, 6.826], [6.494, 10.77, 6.884], [2.153, 2.221, 6.794], [2.152, 6.602, 6.788], [2.149, 10.728, 6.846], [6.492, 8.61, 8.395], [6.496, 4.402, 8.417], [2.148, 8.634, 8.453], [2.159, 4.441, 8.402], [6.487, 12.913, 8.509], [2.094, 12.911, 8.554], [4.342, 8.073, 9.859], [4.42, 5.2, 9.901], [8.613, 8.283, 9.958], [4.372, 12.273, 9.96], [8.563, 5.039, 9.984], [2.421, 2.302, 10.12], [8.512, 12.839, 10.246], [4.316, 10.164, 11.552], [0.079, 2.526, 11.62], [4.511, 3.127, 11.629], [8.626, 10.558, 11.727], [4.28, 0.253, 12.532], [6.54, 6.534, 12.63], [2.14, 6.551, 12.637], [6.465, 1.93, 13.434], [0.012, 8.35, 13.474], [2.244, 11.324, 13.503], [6.385, 11.32, 13.505], [4.338, 8.275, 13.502], [0.036, 4.852, 13.597], [2.234, 1.942, 13.623], [4.331, 4.914, 13.724], [0.01, 0.077, 14.736], [6.525, 6.528, 15.016], [2.155, 6.535, 15.022], [4.332, 0.04, 15.031], [6.501, 8.974, 15.476], [2.172, 8.976, 15.479], [0.009, 2.437, 15.511], [4.362, 2.483, 15.549], [0.017, 10.64, 16.625], [4.337, 10.612, 16.637], [2.17, 4.116, 16.656], [6.514, 4.122, 16.655], [6.54, 0.6, 16.811], [2.135, 0.599, 16.831], [4.34, 7.104, 16.873], [0.017, 7.117, 16.878], [6.498, 8.798, 17.962], [2.174, 8.796, 17.962], [0.013, 2.306, 17.987], [4.345, 2.285, 17.985], [6.502, 11.166, 18.603], [2.174, 11.162, 18.605], [0.02, 4.691, 18.622], [4.343, 4.683, 18.62], [6.495, 6.367, 19.766], [2.185, 6.364, 19.761], [0.02, 12.822, 19.745], [4.338, 12.82, 19.736], [6.496, 2.834, 19.946], [2.181, 2.83, 19.944], [0.018, 9.305, 19.927], [4.337, 9.308, 19.932], [6.495, 10.957, 21.076], [2.178, 10.953, 21.076], [0.02, 4.515, 21.08], [4.337, 4.52, 21.088], [6.498, 0.388, 21.686], [2.179, 0.379, 21.692], [0.026, 6.901, 21.721], [4.335, 6.913, 21.738]]}, "structure_relaxed_in_r2scan": {"lattice_angstrom": [[8.638, 0.0, 0.0], [0.0, 12.957, 0.0], [0.021, 3.427, 41.026]], "species": ["Y", "Y", "Y", "Y", "Y", "Y", "Y", "Y", "Si", "Si", "Si", "Si", "Si", "Si", "Si", "Si", "Y", "Y", "Y", "Y", "Y", "Y", "Y", "Y", "As", "As", "As", "As", "As", "As", "In", "Y", "In", "Y", "In", "In", "In", "In", "As", "As", "As", "As", "As", "As", "In", "In", "In", "In", "In", "In", "As", "As", "As", "As", "As", "As", "In", "In", "In", "In", "In", "In", "As", "As", "As", "As", "As", "As", "In", "In", "In", "In", "In", "In", "As", "As", "As", "As", "As", "As", "In", "In", "In", "In", "In", "In", "As", "As", "As", "As", "As", "As", "In", "In", "In", "In", "In", "In", "As", "As", "As", "As", "As", "As", "In", "In", "In", "In", "In", "In", "As", "As", "As", "As", "As", "As", "In", "In", "In", "In", "In", "Y", "In", "As", "As", "As", "As", "As", "As", "As", "Y", "Y", "Y", "Y", "Y", "Y", "Y", "Y", "Si", "Si", "Si", "Si", "Si", "Si", "Si", "Si", "Y", "Y", "Y", "Y", "Y", "Y", "Y", "Y", "Si", "Si", "Si", "Si", "Si", "Si", "Si", "Si", "Y", "Y", "Y", "Y", "Y", "Y", "Y", "Y", "Si", "Si", "Si", "Si", "Si", "Si", "Si", "Si"], "cartesian_positions_angstrom": [[8.636, 11.657, -18.23], [4.315, 11.664, -18.223], [6.483, 5.207, -18.137], [2.145, 5.209, -18.127], [8.636, 8.123, -18.006], [4.311, 8.124, -17.996], [2.149, 1.728, -17.972], [6.485, 1.737, -17.975], [6.48, 9.809, -16.865], [2.148, 9.788, -16.836], [8.658, 3.398, -16.836], [4.305, 3.387, -16.829], [6.498, 12.271, -16.357], [2.137, 12.27, -16.37], [8.642, 5.724, -16.088], [4.296, 5.712, -16.079], [4.308, 0.924, -15.097], [8.632, 0.976, -14.978], [4.288, 10.57, -14.957], [6.451, 7.459, -15.001], [8.656, 10.502, -14.908], [2.148, 7.449, -14.849], [6.53, 3.861, -14.834], [2.126, 3.94, -14.71], [6.492, 12.266, -13.92], [2.121, 12.284, -13.879], [4.355, 8.442, -13.277], [8.487, 8.287, -13.247], [4.256, 2.751, -12.934], [8.528, 3.075, -12.852], [4.778, 5.613, -12.957], [6.428, 9.992, -11.937], [2.354, 6.596, -11.691], [7.814, 5.989, -11.674], [2.079, 2.43, -11.327], [3.642, 11.19, -11.511], [0.691, 10.759, -11.323], [6.408, 2.117, -11.29], [6.437, 12.659, -10.169], [2.297, 8.744, -10.033], [2.133, 0.111, -10.005], [6.339, 4.335, -9.881], [6.664, 8.093, -9.915], [1.989, 4.58, -9.82], [4.495, 8.627, -8.488], [8.518, -0.012, -8.481], [4.38, 0.048, -8.449], [0.118, 8.601, -8.424], [4.21, 4.401, -8.345], [8.463, 4.303, -8.294], [4.31, 2.185, -6.879], [4.31, 6.546, -6.835], [4.336, 10.806, -6.923], [-0.012, 2.102, -6.867], [0.012, 6.484, -6.818], [0.011, 10.792, -6.905], [6.478, 10.797, -5.344], [6.478, 2.16, -5.344], [6.478, 6.478, -5.344], [2.16, 10.797, -5.344], [2.16, 2.16, -5.344], [2.16, 6.478, -5.344], [6.478, 0.0, -3.818], [6.478, 4.319, -3.818], [6.478, 8.638, -3.818], [2.16, 0.0, -3.818], [2.16, 4.319, -3.818], [2.16, 8.638, -3.818], [0.0, 8.638, -2.29], [0.0, 0.0, -2.29], [0.0, 4.319, -2.29], [4.319, 8.638, -2.29], [4.319, 0.0, -2.29], [4.319, 4.319, -2.29], [0.0, 10.797, -0.764], [0.0, 2.16, -0.764], [0.0, 6.478, -0.764], [4.319, 10.797, -0.764], [4.319, 2.16, -0.764], [4.319, 6.478, -0.764], [2.16, 6.478, 0.764], [2.16, 10.797, 0.764], [2.16, 2.16, 0.764], [6.478, 6.478, 0.764], [6.478, 10.797, 0.764], [6.478, 2.16, 0.764], [2.16, 8.638, 2.29], [2.16, 0.0, 2.29], [2.16, 4.319, 2.29], [6.478, 8.638, 2.29], [6.478, 0.0, 2.29], [6.478, 4.319, 2.29], [4.319, 4.319, 3.818], [4.319, 8.638, 3.818], [4.319, 0.0, 3.818], [0.0, 4.319, 3.818], [0.0, 8.638, 3.818], [0.0, 0.0, 3.818], [4.319, 6.478, 5.344], [4.319, 10.797, 5.344], [4.319, 2.16, 5.344], [0.0, 6.478, 5.344], [0.0, 10.797, 5.344], [0.0, 2.16, 5.344], [6.47, 2.222, 6.965], [6.492, 6.489, 6.871], [6.496, 10.754, 6.912], [2.154, 2.219, 6.812], [2.152, 6.613, 6.824], [2.149, 10.715, 6.877], [6.491, 8.611, 8.427], [6.487, 4.398, 8.446], [2.135, 8.641, 8.482], [2.143, 4.447, 8.394], [6.503, 12.923, 8.492], [2.091, 12.923, 8.522], [4.329, 8.046, 9.908], [4.404, 5.198, 9.96], [8.606, 8.262, 10.046], [4.379, 12.263, 9.942], [8.564, 5.027, 10.043], [2.397, 2.322, 10.099], [8.504, 12.84, 10.286], [4.305, 10.179, 11.56], [0.054, 2.481, 11.57], [4.487, 3.083, 11.616], [8.633, 10.578, 11.716], [4.285, 0.198, 12.56], [6.547, 6.532, 12.564], [2.134, 6.54, 12.566], [6.46, 1.923, 13.448], [0.013, 8.321, 13.468], [2.263, 11.285, 13.516], [6.368, 11.278, 13.504], [4.334, 8.231, 13.488], [0.03, 4.826, 13.555], [2.249, 1.94, 13.618], [4.329, 4.89, 13.696], [0.011, 0.055, 14.719], [6.519, 6.491, 14.984], [2.151, 6.485, 14.987], [4.329, -0.006, 15.039], [6.5, 8.955, 15.449], [2.167, 8.951, 15.454], [0.01, 2.412, 15.502], [4.364, 2.463, 15.539], [0.014, 10.626, 16.63], [4.333, 10.59, 16.654], [2.162, 4.091, 16.657], [6.519, 4.103, 16.662], [6.542, 0.59, 16.804], [2.132, 0.592, 16.83], [4.338, 7.108, 16.868], [0.016, 7.11, 16.868], [6.502, 8.794, 17.958], [2.17, 8.793, 17.96], [0.011, 2.294, 18.006], [4.345, 2.29, 17.994], [6.5, 11.167, 18.599], [2.168, 11.165, 18.601], [0.019, 4.695, 18.61], [4.34, 4.685, 18.607], [6.494, 6.375, 19.757], [2.179, 6.375, 19.756], [0.013, 12.832, 19.758], [4.337, 12.826, 19.746], [6.494, 2.871, 19.951], [2.181, 2.862, 19.94], [0.017, 9.341, 19.923], [4.337, 9.337, 19.918], [6.496, 10.993, 21.083], [2.175, 10.992, 21.081], [0.02, 4.554, 21.101], [4.335, 4.558, 21.098], [6.49, 0.431, 21.698], [2.18, 0.416, 21.699], [0.023, 6.952, 21.694], [4.332, 6.969, 21.709]]}}], "notes_on_the_results": {"notes": ["in cells 1, 2 and 3 the two interfaces together are rich in the semiconductor's anions, as the search could choose among a face's endings and add atoms; a real contact with fewer to draw on could have another barrier", "at electron barriers under 0.11 eV the Fermi level is inside r²SCAN's own conduction band, whose electrons may hold the barrier up", "in all of its cells the two crystals have mixed, so the interface isn't abrupt: the barrier there is that of the mixed layer found, and not of the contact's own crystal and face, and the interface energy includes the heat of that reaction, as far as this thin cell and short search let it go", "the search could add or remove atoms at the chemical potentials given, as if from a reservoir, and the interface energy includes what that gained; had the two crystals been their only source, with pure elements left over, the same cells would give 0.57 J/m², or less if those elements reacted in turn"]}, "run_times": ["structure search with the learned potential PET-MAD, 6 runs (116 to 178 atoms): 462 to 1,021 s each on 16 vCPUs (AMD EPYC, Intel Xeon).", "r²SCAN relaxation in our DFT code, 2 runs (163 to 164 atoms): 284 to 379 s each on 16 vCPUs (AMD EPYC).", "r²SCAN single point in our DFT code (163 atoms): 433 s on 60 vCPUs (AMD EPYC).", "r²SCAN single point in our DFT code, 2 runs (164 to 178 atoms): 127 to 302 s each on 60 vCPUs (AMD EPYC).", "r²SCAN relaxation in our DFT code (178 atoms): 602 s on 60 vCPUs (AMD EPYC)."]}